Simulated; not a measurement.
{"formula": "C8H2CrN2O5", "space_group": "C2/c", "property": "relaxed structure and formation energy", "method": {"name": "r²SCAN+rVV10", "program": "dft", "known_error": "On molecular and organic crystals with hydrogen in our tests, none with a Hubbard U, it put 14 formation energies 0.1 eV per atom below their measured enthalpies, and made volumes 5% too small, on average. Its competing phases and elements may have used any of our builds. Put on one zero, their energies agreed within 0.13 meV per atom in nine of ten, but about one magnetic run in fifty ended in another state."}, "notes": ["The hull is built from a list of measured and predicted phases of these elements, in the same method. Most of those were relaxed by a learned potential and then loosely by DFT, which in a few left the potential's cell as it was.", "In our tests the cohesive energies of 22 transition metals missed by 0.4 eV per atom on average, and a compound carries its elements' errors in proportion.", "The cohesive energy is relative to free atoms, and not to free molecules.", "An organic compound can lie far above the hull and still keep, since its bonds change only over high barriers.", "The groups are judged by their atoms' distances, and leave out bonds to metals.", "A label such as C1 counts that element's sites, in the structure's order.", "Our list of phases has no other structure of this formula, so none was compared.", "In a crystal of molecules, the gap in r²SCAN+rVV10 was typically 35 to 45% narrower than by G₀W₀ in our tests."], "structure": {"cell": {"a": 23.64, "b": 5.748, "c": 17.564, "beta": 126.21}, "sites": [["Cr", "8f", 0.1079, 0.0293, 0.444], ["C", "8f", 0.0253, 0.2025, 0.3642], ["C", "8f", 0.0538, 0.1611, 0.9657], ["C", "8f", 0.087, 0.1465, 0.8409], ["C", "8f", 0.1315, 0.2285, 0.5489], ["C", "8f", 0.15, 0.4405, 0.689], ["C", "8f", 0.1582, 0.231, 0.4187], ["C", "8f", 0.1872, 0.1616, 0.026], ["C", "8f", 0.1828, 0.1246, 0.2223], ["O", "8f", 0.0268, 0.2994, 0.1848], ["O", "8f", 0.019, 0.271, 0.9773], ["O", "8f", 0.0748, 0.245, 0.7759], ["O", "8f", 0.1866, 0.353, 0.4001], ["O", "8f", 0.2332, 0.2844, 0.0742], ["N", "8f", 0.1437, 0.3548, 0.609], ["N", "8f", 0.1691, 0.3212, 0.205], ["H", "8f", 0.0996, 0.4228, 0.6778], ["H", "8f", 0.1893, 0.3379, 0.7506]], "relaxed_in": "r²SCAN+rVV10", "before_relaxation": {"source": "a measured one from the Crystallography Open Database", "space_group": "C2/c", "cell": {"a": 24.996, "b": 5.882, "c": 18.045, "beta": 125.76}, "sites": [["Cr", "8f", 0.1056, 0.0494, 0.4482], ["C", "8f", 0.029, 0.2262, 0.3719], ["C", "8f", 0.0544, 0.1487, 0.9668], ["C", "8f", 0.0866, 0.1209, 0.847], ["C", "8f", 0.1273, 0.2298, 0.5548], ["C", "8f", 0.1506, 0.4183, 0.6995], ["C", "8f", 0.1544, 0.253, 0.4271], ["C", "8f", 0.1816, 0.1343, 0.0271], ["C", "8f", 0.183, 0.1649, 0.2289], ["O", "8f", 0.0184, 0.3258, 0.1751], ["O", "8f", 0.0227, 0.2651, 0.9763], ["O", "8f", 0.0753, 0.2179, 0.785], ["O", "8f", 0.1822, 0.3724, 0.4108], ["O", "8f", 0.2257, 0.2481, 0.0733], ["N", "8f", 0.1392, 0.3356, 0.6169], ["N", "8f", 0.169, 0.3526, 0.2136], ["H", "8f", 0.1108, 0.4005, 0.6965], ["H", "8f", 0.1852, 0.3292, 0.7506]]}}, "values": {"formation_energy_eV_per_atom": -0.297, "energy_above_hull_meV_per_atom": 537, "cohesive_energy_eV_per_atom": 5.52, "band_gap_eV": 3.67, "gap_is_direct": true, "least_direct_gap_eV": 3.67, "density_g_per_cm3": 1.78, "volume_Å3_per_atom": 13.37, "magnetic_order": "none", "covalent_groups_of_non_metals_per_formula_unit": {"CO": 5, "C3H2N2": 1}, "dimensions_of_bonding": 0, "is_polar": false, "nearest_neighbours_Å": {"C–H": 1.09, "C–O": 1.14, "C–N": 1.17, "Cr–C": 1.87}, "neighbours": {"Cr": "6 C at 1.87 to 1.95 Å [CrC₆ octahedron, angles 86 to 93°]", "C1, C2, C3, C6 and C7": "1 O at 1.14 to 1.15 Å and 1 Cr at 1.87 to 1.90 Å (O–C–Cr 177 to 178°)", "C4": "1 N at 1.17 Å and 1 Cr at 1.95 Å (N–C–Cr 177°)", "C5": "2 H at 1.09 Å (109° apart) and 2 N at 1.41 and 1.42 Å (N–C–N 112°)", "C8": "1 N at 1.17 Å", "O1, O2, O3, O4 and O5": "1 C at 1.14 to 1.15 Å", "N1 and N2": "2 C (1 at 1.17 and 1 at 1.41 to 1.42 Å) (160 to 175° apart)", "H1 and H2": "1 C at 1.09 Å"}, "lowest_mixture_of_other_formulas": [{"formula": "C3H3O3N3", "space_group": "C2/c", "share_of_atoms": 0.444, "formation_energy_eV_per_atom": -0.711, "structure_is_from": "the Materials Project"}, {"formula": "C", "share_of_atoms": 0.292}, {"formula": "Cr2O3", "space_group": "R-3c", "share_of_atoms": 0.139, "formation_energy_eV_per_atom": -2.488, "structure_is_from": "the Materials Project"}, {"formula": "CO2", "space_group": "Pa-3", "share_of_atoms": 0.125, "formation_energy_eV_per_atom": -1.384, "structure_is_from": "the Materials Project"}], "energy_above_that_mixture_meV_per_atom": 537}, "measured": ["Measured at an unlisted temperature: a = 24.996 Å, b = 5.882 Å, c = 18.045 Å and β = 125.76° (Zeitschrift für anorganische und allgemeine Chemie 628, 863, 2002; COD 1528338). The relaxed volume is 10.6% smaller. In the measured cell, the relaxed fractional coordinates put the farthest atom 0.32 Å from its measured place. One C atom's nearest N in the measured crystal lies at 1.14 Å, and in the relaxed one those two lie 1.17 Å apart. Either the calculation or the measurement may be at fault, since published coordinates are often much less sure than the cell."], "notes_on_the_results": {"notes": ["DFT reaches this structure both by itself and after a learned potential has taken the relaxation's first steps. No distortion of lower symmetry was looked for, except any that an order of spins or orbitals brings, so the crystal may be unstable against one.", "Its volume ends 11% smaller than in the measured structure from which it began. The calculation leaves out thermal and zero-point expansion.", "The strongest bonds, judged by their lengths, form separate CrC₈O₅N₂H₂ groups, and the shortest contact between those is O–H at 2.36 Å. Between atoms other than H it is O–O at 2.93 Å.", "The formation energy is relative to antiferromagnetic bcc Cr, graphite, O₂ molecules, N₂ molecules and H₂ molecules.", "No moments survive from a start with parallel spins.", "The band gap is direct, at Γ."]}, "run_times": {"relaxation_and_ground_state": ["The learned potential PET-OMat, first guess at the structure, which DFT may not use (72 atoms): 22 s on 4 vCPUs (Intel Xeon).", "r²SCAN+rVV10 single point, 2 runs (72 atoms, 16 k-points, spin-polarised): 13 to 14 s each on 16 vCPUs (AMD EPYC).", "r²SCAN+rVV10 relaxation, 5 runs (72 atoms): from 8 s (16 k-points, 2 steps) to 40 s (12 k-points, 6 steps) on 16 vCPUs, summing to 1.9 min.", "r²SCAN+rVV10 single point with band energies, 2 runs (72 atoms, 16 k-points): 22 s (bands at 5 k-points) and 24 s (bands at 59 k-points) on 16 vCPUs.", "Together these used 51 vCPU-minutes."]}}